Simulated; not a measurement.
{"formula": "Rb3Na3MnBr8", "space_group": "R-3m", "property": "relaxed structure and formation energy", "method": {"name": "r²SCAN+U+rVV10 (U = 1.7 eV on Mn)", "program": "dft", "known_error": "On oxides and halides with a U in our tests, it missed measured formation enthalpies by 0.03 eV per atom and volumes by 2% on average. Its competing phases and elements may have used any of our builds. Put on one zero, their energies agreed within 0.13 meV per atom in nine of ten, but about one magnetic run in fifty ended in another state."}, "notes": ["A learned potential took the relaxation's first steps, and DFT finished it. No distortion of lower symmetry was looked for, except any that an order of spins or orbitals brings, so the crystal may be unstable against one.", "The hull is built from a list of measured and predicted phases of these elements, in the same method. Most of those were relaxed by a learned potential and then loosely by DFT, which in a few left the potential's cell as it was.", "The energies of the metals with a U, and of O₂, F₂ and Cl₂, each have a shift that is fitted to measured formation enthalpies.", "A label such as Br1 counts that element's sites, in the structure's order.", "The formation energy is relative to bcc Rb, bcc Na, Mn's fitted energy and solid Br₂.", "Our list of phases has no other structure of this formula, so none was compared.", "In our tests on five chlorides and bromides, the gap in r²SCAN with a U was up to 1.5 eV too narrow.", "r²SCAN+U+rVV10 can choose the wrong magnetic order, or give one to a crystal that really has none."], "caution": "Some of these results are doubtful; see the notes after them.", "values": {"formation_energy_eV_per_atom": -1.739, "energy_above_hull_meV_per_atom": 43, "band_gap_eV": 3.87, "gap_is_direct": false, "least_direct_gap_eV": 3.88, "density_g_per_cm3": 3.42, "volume_Å3_per_atom": 32.99, "magnetic_order": "ferromagnetic", "kind_of_order_is_decided_in_this_method": false, "net_moment_μB_per_formula_unit": 5.0, "dimensions_of_bonding": 3, "is_polar": false, "nearest_neighbours_Å": {"Mn–Br": 2.74, "Na–Br": 2.96, "Rb–Br": 3.35}, "neighbours": {"Rb": "6 Br (2 at 3.35 and 4 at 3.36 Å) [RbBr₆ octahedron, angles 72 to 108°]", "Na": "6 Br (2 at 2.96 and 4 at 2.99 Å) [NaBr₆ octahedron, angles 79 to 101°]", "Mn": "6 Br at 2.74 Å [MnBr₆ octahedron]", "Br1": "3 Na at 2.96 Å and 3 Rb at 3.35 Å", "Br2": "1 Mn at 2.74 Å, 2 Na at 2.99 Å and 2 Rb at 3.36 Å"}, "lowest_mixture_of_other_formulas": [{"formula": "Rb4MnBr6", "space_group": "R-3c", "share_of_atoms": 0.489, "formation_energy_eV_per_atom": -1.812, "structure_is_by_analogy": true}, {"formula": "NaBr", "space_group": "Fm-3m", "share_of_atoms": 0.4, "formation_energy_eV_per_atom": -1.8, "structure_is_from": "the Materials Project"}, {"formula": "RbMnBr3", "space_group": "Pnma", "share_of_atoms": 0.111, "formation_energy_eV_per_atom": -1.585, "structure_is_by_analogy": true}], "energy_above_that_mixture_meV_per_atom": 43}, "structure": {"cell": {"a": 8.565, "c": 23.365}, "sites": [["Rb", "9d", 0.5, 0, 0.5], ["Na", "9e", 0.5, 0, 0], ["Mn", "3a", 0, 0, 0], ["Br", "6c", 0, 0, 0.2636], ["Br", "18h", 0.1537, 0.8463, 0.0651]], "relaxed_in": "r²SCAN+U+rVV10 (U = 1.7 eV on Mn)", "before_relaxation": {"source": "a calculated one from the Alexandria database", "space_group": "R-3m", "cell": {"a": 8.825, "c": 23.618}, "sites": [["Rb", "9d", 0.5, 0, 0.5], ["Na", "9e", 0.5, 0, 0], ["Mn", "3a", 0, 0, 0], ["Br", "6c", 0, 0, 0.2634], ["Br", "18h", 0.1502, 0.8498, 0.0644]]}}, "notes_on_the_results": {"notes": ["Another state ties with parallel spins, which are shown by convention.", "Through its 6 Br, Na shares edges with 4 Na and 2 Mn. Through its 6 Br, Mn shares edges with 6 Na. That count leaves out Rb.", "The magnetic order is undecided, since the lowest states are too close to rank with confidence. The spins lie 8.6 Å or more apart and hardly couple, so they would be paramagnetic at all but the lowest temperatures.", "The gap depends on the order: in r²SCAN+U+rVV10 and on the same k-points, another state, with opposed spins and no net moment, has a gap that is 0.14 eV wider.", "Occupations of the d shells' natural orbitals, out of 1 for each spin, with U = 1.7 eV on Mn: Mn, majority 1.00 × 5 and minority 0.09 × 2, 0.02 × 3.", "The band gap is indirect, from the zone-boundary point k = (0, 0.5, 1) to Γ. Both edges of the gap belong to the majority spin. The least direct gap within one spin lies at Γ. Here k is in the reciprocal axes of the conventional cell."]}, "run_times": {"relaxation_and_ground_state": ["The learned potential PET-OMat, first guess at the structure, which DFT may not use (15 atoms): 7 s on 4 vCPUs (AMD EPYC).", "r²SCAN+U+rVV10 single point, 4 runs (15 atoms, spin-polarised): from 9 s (25 k-points, light settings) to 24 s (25 k-points) on 4 vCPUs (Intel Xeon), summing to 53 s.", "r²SCAN+U+rVV10 single point, 5 runs (spin-polarised): from 8 s (30 atoms, 16 k-points, light settings) to 24 s (30 atoms, 54 k-points) on 16 vCPUs (Intel Xeon), summing to 68 s.", "r²SCAN+U+rVV10 relaxation (15 atoms, 25 k-points, spin-polarised, 4 steps): 10 s on 16 vCPUs (Intel Xeon).", "r²SCAN+U+rVV10 single point with band energies, 2 runs (15 atoms, 108 k-points, spin-polarised): 17 s (bands at 19 k-points) and 1.7 min (bands at 35 k-points) on 16 vCPUs (Intel Xeon).", "Together these used 56 vCPU-minutes."]}}